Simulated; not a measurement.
{"formula": "La2MgN2I2", "space_group": "I4/mmm", "property": "effective masses", "method": {"name": "r²SCAN+rVV10 without spin–orbit coupling or phonons, as the bare bands' conductivity masses, averaged over each edge's carriers at 300 K", "program": "The DFT code and BoltzTraP2 26.3.1"}, "notes": ["A carrier's mass is the harmonic mean over directions.", "The distance to the next band is the least at one k-point, among the states within 0.1 eV of the edge.", "Values are capped at 50 mₑ. A heavier mass is only rough, and the interpolation's noise can make it far too light.", "Coordinates of k are in the reciprocal axes of the conventional cell."], "caution": "Some of these results are doubtful; see the notes after them.", "values": {"electron_mass_mₑ": 0.75, "electron_masses_by_direction_mₑ": {"in the ab plane": 0.88, "along c": 0.58}, "electron_density_of_states_mass_mₑ": 0.71, "effective_density_of_conduction_states_at_300_K_per_cm3": 1.5e+19, "conduction_bottom_at": "zone-boundary point k = (0, 0, 1)", "distance_to_the_next_conduction_band_eV": 0.6, "hole_mass_mₑ": 1.0, "hole_masses_by_direction_mₑ": {"in the ab plane": 0.69, "along c": "over 50"}, "hole_density_of_states_mass_mₑ": 2.1, "effective_density_of_valence_states_at_300_K_per_cm3": 7.4e+19, "valence_top_at": "zone-boundary point k = (0.5, 0.5, 0.5)", "distance_to_the_next_valence_band_eV": 0.92}, "structure": {"cell": {"a": 4.175, "c": 19.304}, "sites": [["La", "4e", 0, 0, 0.4209], ["Mg", "2a", 0, 0, 0], ["N", "4c", 0, 0.5, 0], ["I", "4e", 0, 0, 0.1721]], "relaxed_in": "r²SCAN+rVV10", "starting_structure": "a calculated one from the Alexandria database"}, "ground_state": {"method": "r²SCAN+rVV10", "program": "dft", "energy_above_hull_meV_per_atom": 8, "magnetic_order": "none"}, "notes_on_the_results": {"notes": ["Holes, whose edge lies at the zone-boundary point k = (0.5, 0.5, 0.5): 0.69 mₑ in the ab plane and over 100000 along c, with a harmonic mean of 1.03. Their density-of-states mass, with all bands and valleys, is 2.06 mₑ. At the edge's own wavevector, the next band lies 0.95 eV lower. Among the states within 0.1 eV of the edge, that vertical distance falls to about 0.92 eV.", "HSE06 puts the valence top at zone-boundary point k = (0.5, 0.5, 0), so the holes' masses may differ from these.", "The gap of these bands, 0.76 eV, is well under HSE06's with spin–orbit coupling, 1.34, so their edges may be other states than the real ones, or have other shapes.", "The remaining notes are on the crystal's structure and ground state.", "At its size, the gap in r²SCAN+rVV10 is typically 20 to 40% too narrow, by our tests, and can be under half the real one."], "on_the_method": {"known_error": "These bands' gap is far from HSE06's, which our tests don't cover, and a light band's mass can then be off by a factor of two or more."}}, "run_times": {"this_property": ["r²SCAN+rVV10 single point with band energies, 2 runs (7 atoms, 128 k-points): 9 s (bands at 48 k-points) and 12 s (bands at 1 k-point) on 4 vCPUs (Intel Xeon).", "r²SCAN+rVV10 single point with band energies, 4 runs (7 atoms, 128 k-points): from 11 s (bands at 320 k-points) to 14 s (bands at 177 k-points) on 16 vCPUs (Intel Xeon), summing to 50 s.", "BoltzTraP2, band interpolation and Boltzmann transport (7 atoms, 2 bands, 359 irreducible k-points): 5 s on 4 vCPUs (AMD EPYC).", "Together these used 15 vCPU-minutes."]}}